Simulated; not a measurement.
{"formula": "Gd2V2O7", "space_group": "Fd-3m", "property": "surface energy and work function", "of": {"face": "(1 1 1)", "terminations": ["3 O, with GdV3 at 0.45 Å beneath it as cut", "3 O, with O at 0.28 Å beneath it as cut"]}, "method": {"name": "r²SCAN on a slab", "program": "dft", "known_error": "In our r²SCAN tests on four faces of Fe and Ni, work functions were 0.25 to 1.0 eV too low, and Fe's mean surface energy matched measurement; other magnets' are untested."}, "notes": ["The slab was started in the crystal's magnetic order, and no other was tried at the face.", "The surface stress is rough: in our test on one face of a metal, it went from 0.8 to 1.9 N/m with the mesh and the thickness.", "The moments are sizes, for each element's outermost atoms, however deep those lie. Each is within a sphere whose radius is about 0.4 of its atom's shortest bond, so a change in that bond at the face changes the value by that alone.", "The cut breaks 9.1 Gd–O (2.18 to 2.49 Å) and 6.8 V–O (1.95 Å) bonds per nm², for the two new faces together.", "The slab's two sides differ, so its energy and stress are their means, and any pair of numbers is in the order of the terminations.", "The slab's atoms weren't shaken in DFT, so any distortion that orders the orbitals at the face may have been missed. In our tests with a U on six faces whose ions have a choice of orbitals, shaking lowered two surface energies, by 12 and 23%.", "The slab is bare and stoichiometric. A learned potential (PET-OMat, with Tb for Gd) chose its cut and starting positions, from which r²SCAN relaxed it, with its middle held. A reconstruction may have been missed, and no other thickness was tried.", "The remaining notes are on the crystal's structure and ground state.", "Without a U, r²SCAN can turn an insulating oxide or halide with moments into a metal.", "r²SCAN can give a metal moments that are too large, or that the real one lacks, and can choose the wrong order."], "caution": "Some of these results are doubtful; see the notes after them.", "structure": {"origin_choice": 2, "cell": {"a": 10.082}, "sites": [["Gd", "16c", 0, 0, 0], ["V", "16d", 0.5, 0.5, 0.5], ["O", "8a", 0.125, 0.125, 0.125], ["O", "48f", 0.4225, 0.125, 0.125]], "relaxed_in": "r²SCAN", "starting_structure": "a calculated one from the Alexandria database", "slab": {"atoms": 44, "thickness_A": 11.6, "surface_cell": {"a": 7.13, "b": 7.13, "gamma": 60.0}}}, "values": {"mean_surface_energy_J_per_m2": 0.83, "work_function_eV": [3.16, 5.13], "mean_tensile_surface_stress_averaged_over_directions_N_per_m": 2.0, "outer_atoms_move_out_from_slab_middle_A": [{"O": 0.06}, {"O": -0.13}], "moment_within_spheres_of_topmost_atoms_μB": [{"Gd": 6.82, "V": 0.9}, {"Gd": 6.8, "V": 0.02}], "their_moment_within_spheres_in_the_crystal_μB": [{"Gd": 6.81, "V": 0.85}, {"Gd": 6.81, "V": 0.85}]}, "ground_state": {"method": "r²SCAN", "program": "dft", "energy_above_hull_meV_per_atom": 72, "magnetic_order": "ferrimagnetic"}, "notes_on_the_results": {"notes": ["In r²SCAN+U (U = 1 eV on V) the crystal has a gap of 0.40 eV. Here it's relaxed and cut without the U, which our slabs keep only for closed shells, or for magnets with a clear gap. The slab's d or f electrons may still have settled in other orbitals than the crystal's, which isn't checked directly.", "The remaining notes are on the crystal's structure and ground state.", "Learned potentials relaxed some other structures of this formula and put them higher, and DFT didn't calculate them, so one may still be lower."]}, "run_times": {"this_property": ["The learned potential PET-OMat, first guess at the structure, which DFT may not use (22 atoms): 8 s on 4 vCPUs (Intel Xeon).", "The learned potential PET-OMat, screening and relaxations of candidate slabs, 5 runs: from 9 s (at most 96 atoms) to 3.0 min (at most 148 atoms, 3 faces) on 16 vCPUs (Intel Xeon), summing to 8.8 min.", "r²SCAN relaxation in a fixed cell, 2 runs (spin-polarised, cell with vacuum): 3.4 min (44 atoms, 36 k-points, 9 steps) and 6.8 min (66 atoms, 24 k-points, 11 steps) on 16 vCPUs (AMD EPYC).", "r²SCAN relaxation in a fixed cell, 2 runs (110 atoms, 18 k-points, spin-polarised, cell with vacuum, 7 steps): 9.6 to 17 min each on 32 vCPUs.", "r²SCAN single point, 5 runs (spin-polarised): from 3.0 min (44 atoms, 64 k-points, cell with vacuum) to 17 min (22 atoms, 928 k-points) on 16 vCPUs, summing to 35 min.", "r²SCAN single point, 2 runs (110 atoms, 32 k-points, spin-polarised, cell with vacuum): 7.5 to 15 min each on 32 vCPUs.", "Together these used 41 vCPU-hours.", "These runs were for 4 cuts of its faces together."]}}